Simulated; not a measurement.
{"formula": "Na2CdSnS4", "space_group": "I-4", "property": "relaxed structure and ground state", "method": {"name": "rVV10", "program": "VASP 6.6.1", "in_general": "The crystal is relaxed with density functional theory in VASP, a plane-wave PAW code, using rVV10, a nonlocal van der Waals functional, with spin. DFT starts from a learned potential's guess (PET-MAD or PET-OMat) where that lies near the starting structure, and from the starting structure too where the guess goes far. A few collinear magnetic orders are tried wherever a moment survives, and the relaxation keeps the starting symmetry unless such an order lowers it. All this is at 0 K, for perfectly ordered crystals, without zero-point energy, spin–orbit coupling or a Hubbard U. VASP gives the energies, forces and stresses, and our own optimiser moves the atoms and the cell, with the stress corrected for the finite cutoff."}, "values": {"volume_Å3_per_atom": 27.01, "density_g_per_cm3": 3.12, "formation_energy_eV_per_atom": -0.828, "band_gap_eV": 1.65, "least_direct_gap_eV": 1.65, "magnetic_order": "none"}, "structure": {"cell": {"a": 6.468, "c": 10.327}, "sites": [["Na", "2a", 0, 0, 0], ["Na", "2c", 0, 0.5, 0.25], ["Cd", "2b", 0, 0, 0.5], ["Sn", "2d", 0, 0.5, 0.75], ["S", "8g", 0.2174, 0.2639, 0.626]], "relaxed_in": "rVV10", "starting_structure": "a calculated one from the Materials Project", "before_relaxation": {"space_group": "C2", "cell": {"a": 9.004, "b": 10.498, "c": 6.467, "beta": 133.8}, "sites": [["Na", "2a", 0, 0, 0], ["Na", "2b", 0, 0.2537, 0.5], ["Cd", "2a", 0, 0.4873, 0], ["Sn", "2b", 0, 0.7374, 0.5], ["S", "4c", 0.2115, 0.6117, 0.4719], ["S", "4c", 0.2296, 0.8597, 0.9403]]}}, "notes_on_the_results": {"notes": ["Relaxed Na₂CdSnS₄: space group I-4, 8 atoms in the primitive cell, 27.01 Å³ per atom, 3.12 g/cm³", "The crystal began in space group C2 with 8 atoms in the primitive cell, and ended within 0.03 Å of this higher symmetry.", "Neighbours: Na1 has 4 S at 2.71 Å [NaS₄ tetrahedron, angles 103 to 123°]. Na2 has 4 S at 2.81 Å [NaS₄ tetrahedron, angles 102 to 126°]. Cd has 4 S at 2.57 Å [CdS₄ tetrahedron, angles 105 to 119°]. Sn has 4 S at 2.44 Å [SnS₄ tetrahedron, angles 106 to 117°]. S has 1 Sn at 2.44 Å, 1 Cd at 2.57 Å and 2 Na at 2.71 and 2.81 Å.", "Formation energy: −0.828 eV per atom, from bcc Na (space group Im-3m), hcp Cd (space group P6_3/mmc), grey Sn (space group Fd-3m) and orthorhombic S₈ (space group Fddd).", "Magnetism: no moments survive from a start with parallel spins.", "Band gap (rVV10): 1.65 eV, direct, at Γ."]}, "run_times": {"this_calculation": ["VASP, rVV10 single point (8 atoms, 3×3×3 k-mesh, spin-polarised, light settings): 29 s on 16 vCPUs (Intel Xeon).", "The learned potential PET-OMat, finite-difference Hessian to precondition DFT's relaxation, 3 runs (8 atoms): 9 to 10 s each on 4 vCPUs (AMD EPYC), summing to 29 s.", "VASP, rVV10 relaxation, 3 runs (8 atoms): from 1.8 min (3×3×3 k-mesh, 3 steps) to 3.8 min (5×5×5 k-mesh, 3 steps) on 16 vCPUs, summing to 7.5 min.", "VASP, rVV10 single point with band energies (8 atoms, 48 k-points, bands at 114 k-points): 93 s on 16 vCPUs (Intel Xeon).", "Together these used 2.6 vCPU-hours."]}}